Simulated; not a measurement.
{"material": "amorphous Zr₄₃Hf₂₉Ta₂₈ oxide", "family": "optical oxide films and glasses", "design": {"base": "Zr", "second": "Ta", "second_percent": 28, "third": "Hf", "third_percent": 29, "fourth": null, "fourth_percent": 0}, "nominal_atomic_percent": {"Hf": 9.24, "O": 68.15, "Ta": 8.92, "Zr": 13.69}, "method": "The learned potential PET-MAD-S 1.6 cooled 6 melts of about 100 atoms (starting temperature 4400 to 4500 K) at 97 to 99 K/ps, with its pressure corrected to DFT's, to 45% of their starting temperature, and then to 300 K in a few ps. r²SCAN+rVV10 then relaxed each glass's atoms and volume at 0 K. Springs kept the hot anions from pairing. So fast a quench leaves more disorder than a real glass has, and the composition may really crystallise or unmix. VASP then calculated the cells in r²SCAN+rVV10 at one k-point, without spin. A cell counts as relaxed if no force is over 0.15 eV/Å. A learned potential proposes how the ions follow a strain or a field, and directions in which it slides are pinned. That can leave one cell's modulus a fifth too high. The moduli are Voigt's averages, an upper bound. Neighbours are counted within 1.32 times the cation's usual distance to its three nearest anions, and their means are over the cations. The mean bond length averages each kind of bond's median. The formation energy is from the elements' crystals and molecules, whose runs had their own cutoff and k-meshes, with no correction. The electrons' responses are plain r²SCAN's. The spectrum is of independent electrons on a finer mesh, with the empty bands raised by HSE06's shift. Tauc's line is fitted where α is 30,000 to 200,000 per cm, and no gap is given where it ends well below the cells' lowest transitions. The index is at 633 nm, from ε∞ in a finite field, with that spectrum's dispersion.", "check_against_measurements": {"summary": "Against measurements on dense films and bulk glasses of oxides and oxynitrides, this method's mean error, and its root-mean-square error in a change, were: density 1% low and 5% (45 cases); Young's modulus 18% low and 21% (29 cases); index 1% high and 3% (34 cases); dielectric constant κ 3% low and 37% (76 cases); Tauc gap 13% low and 23% (31 cases, and 1 with no value). Over amorphous materials of all sorts, they were 1% high and 2% for 50 bond lengths, and 1% high and 13% for 53 coordination numbers. No formation energy or thermal conductivity was compared.", "properties": {"density": {"bar": "met", "least_change_taken_as_resolved": "12%"}, "Young's modulus": {"bar": "missed, with an error in a change of 21% (23% among films), against a bar of 11% and 64% for predicting no change", "least_change_taken_as_resolved": "26%"}, "refractive index": {"bar": "missed, with an error in a change of 4.1% among films, against a bar of 3.5% and 19% for predicting no change", "least_change_taken_as_resolved": "7%"}, "dielectric constant κ": {"bar": "missed, with an error in a change of 37% (45% among films), against a bar of 15% and 90% for predicting no change", "least_change_taken_as_resolved": "57%"}, "Tauc gap": {"bar": "missed, with an error in a change of 23%, against a bar of 9% and 39% for predicting no change", "least_change_taken_as_resolved": "26%"}, "mean bond length": {"bar": "missed, with an error in a change of 2.7% among films, against a bar of 2% and 22% for predicting no change", "least_change_taken_as_resolved": "4%"}, "mean coordination number": {"bar": "missed, with an error in a change of 13% (15% among films), against a bar of 10% and 69% for predicting no change", "least_change_taken_as_resolved": "17%"}}}, "known_limit": "In the comparison with measurements, five of nine films with much La or Zr had a calculated κ of 1.6 to 1.8 times the measured one, though two of LaLuO₃ had a third too little. So a rise in κ that comes from adding either may not be real.", "density_g_per_cm3": {"mean": 7.366, "standard_error": 0.098, "cells": 6}, "youngs_modulus_gpa": {"mean": 129.522, "standard_error": 8.117, "cells": 6}, "refractive_index": {"mean": 2.148, "standard_error": 0.025, "cells": 4}, "static_dielectric_constant": {"mean": 21.055, "standard_error": 1.219, "cells": 4}, "tauc_gap_ev": {"mean": 4.797, "standard_error": 0.045, "cells": 4}, "mean_coordination": {"mean": 6.346, "standard_error": 0.054, "cells": 6}, "mean_bond_length_angstrom": {"mean": 2.09, "standard_error": 0.002, "cells": 6}, "formation_energy_ev_per_atom": {"mean": -3.476, "standard_error": 0.011, "cells": 6}, "reuss_lower_bound_on_youngs_modulus_gpa": 116.829, "neighbours": {"Hf": {"O": {"number": 6.4, "median_distance_angstrom": 2.112}}, "O": {"Hf": {"number": 0.861, "median_distance_angstrom": 2.112}, "Ta": {"number": 0.787, "median_distance_angstrom": 1.985}, "Zr": {"number": 1.315, "median_distance_angstrom": 2.138}}, "Ta": {"O": {"number": 5.963, "median_distance_angstrom": 1.985}}, "Zr": {"O": {"number": 6.561, "median_distance_angstrom": 2.138}}}, "spectrum": {"note": "Near and below the gap it includes the defect states that so fast a quench leaves.", "photon_energy_ev": [3.8, 4.3, 4.8, 5.3, 5.8, 6.3, 6.8, 7.3, 7.8], "epsilon_2": [0.0, 0.0, 0.06, 0.429, 1.505, 3.072, 4.505, 5.33, 5.553]}, "notes_on_the_results": {"remarks": ["HSE06's highest filled and lowest empty levels at Γ, which may be a defect's, lie 4.63, 4.31, 4.91, 4.55 eV apart in the cells. It puts the six levels on each side of the gap 1.09 eV further apart, on average, than r²SCAN does.", "Tauc's line is fitted to the cells' mean r²SCAN spectrum of independent electrons, raised by that much, where α is 30,000 to 200,000 cm⁻¹. α first reaches 10,000 cm⁻¹ at 4.95 eV and 100,000 cm⁻¹ at 5.60 eV.", "The cells' own indices are 2.202, 2.154, 2.080, 2.154, and those cells' mean density is 7.354 g/cm³."]}, "run_times": ["melt and quench on the learned potential PET-MAD-S 1.6 (with VASP's single points, to correct its pressure), 6 runs (97 to 104 atoms): 3,277 to 8,104 s each on 4 vCPUs (AMD EPYC, Intel Xeon).", "r²SCAN+rVV10 relaxation in VASP, 6 runs (97 to 104 atoms): 492 to 1,084 s each on 16 vCPUs (AMD EPYC, Intel Xeon).", "r²SCAN response to a field in VASP, 4 runs (97 to 104 atoms): 888 to 2,644 s each on 16 vCPUs (AMD EPYC, Intel Xeon).", "r²SCAN+rVV10 force constants in VASP, 4 runs (97 to 104 atoms): 425 to 994 s each on 16 vCPUs (AMD EPYC, Intel Xeon).", "r²SCAN+rVV10 elastic constants in VASP, 6 runs (97 to 104 atoms): 807 to 1,318 s each on 16 vCPUs (AMD EPYC, Intel Xeon).", "HSE06 levels in VASP, 4 runs (97 to 104 atoms): 174 to 440 s each on 16 vCPUs (AMD EPYC, Intel Xeon).", "r²SCAN optical spectrum in VASP, 4 runs (97 to 104 atoms): 926 to 1,032 s each on 16 vCPUs (AMD EPYC).", "r²SCAN response to a field in VASP (again, by damped steps, as the Born charges had missed their sum rule) (100 atoms): 3,295 s on 16 vCPUs (AMD EPYC)."]}